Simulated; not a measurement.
{"formula": "Y4GeSb2Se", "space_group": "P2/m", "property": "optical response and colour of a metal", "method": {"name": "r²SCAN+rVV10", "program": "dft", "known_error": "In our tests on 21 metals, its reflectance near 633 nm missed the measured one by 4 percentage points in the median, but by 19 to 28 in copper, TiN and AuAl₂, and in an earlier test by 38 in VN."}, "notes": ["The spectrum is that of independent particles, without local fields or spin–orbit coupling. The free electrons' damping isn't calculated, but taken as 0.1 eV. The transitions between bands are smeared by 0.1 eV, and their lifetimes, which would smooth peaks and dips, are left out.", "A reflectance is a flat surface's at normal incidence, and the colour is that of its mirror reflection in daylight. They and ε are means over polarisations. The film is free-standing and has that mean ε, and the sunlight is AM1.5G. The sphere is far smaller than the wavelength, and a value for a range is a mean over photon energy. The dip is the lowest clear local minimum from 390 to 750 nm, and its place is only rough.", "The lowest plasmon is taken as the first energy at which ε₁ rises through zero with an ε₂ under 2, or under 5 if that zero is sharp. The strongest peak of energy loss can lie far higher. Over 8 eV ε₁ often grazes zero, so the plasmon can be many eV wide, and another zero could have counted. Its energy hasn't been tested against measurement."], "structure": {"cell": {"a": 7.334, "b": 4.244, "c": 7.364, "beta": 109.3}, "sites": [["Y", "2m", 0.2453, 0, 0.7618], ["Y", "2n", 0.2398, 0.5, 0.2343], ["Ge", "1a", 0, 0, 0], ["Sb", "1f", 0, 0.5, 0.5], ["Sb", "1g", 0.5, 0, 0.5], ["Se", "1e", 0.5, 0.5, 0]], "relaxed_in": "r²SCAN+rVV10", "starting_structure": "a calculated one from the Alexandria database"}, "values": {"unscreened_plasma_energy_of_free_electrons_eV": 2.04, "least_unscreened_plasma_energy_over_polarisations_eV": 1.9, "polarisation_of_plasmon_and_onset": "in the direction in which the crystal conducts best", "lowest_plasmon_eV": 15.56, "interband_onset_eV": null, "reflectance_percent": {"450 nm": 34, "550 nm": 37, "633 nm": 38, "650 nm": 38}, "permittivity_at_633_nm": {"ε1": 6.7, "ε2": 11}, "dip_in_reflectance": {"wavelength_nm": 440, "reflectance_percent": 34}, "interband_ε2": {"0.5 eV": 23, "0.75 eV": 13, "1 eV": 13, "1.25 eV": 13, "1.5 eV": 11, "2 eV": 11, "3 eV": 9.1, "5 eV": 9.6}, "colour_CIELAB": {"L*": 67, "a*": 0, "b*": 4, "C*": 4}, "sunlight_absorbed_by_an_opaque_piece_percent": 61, "daylight_through_a_10_nm_film_percent": 39, "width_of_hyperbolic_range_eV": 0.0, "absorption_of_a_small_sphere_in_water_um2_per_um3": {"400 to 700 nm": 14, "700 to 1350 nm": 6.4}, "mean_interband_ε2_from_800_to_2500_nm": 14}, "ground_state": {"method": "r²SCAN+rVV10", "program": "dft", "energy_above_hull_meV_per_atom": 32, "magnetic_order": "none"}, "notes_on_the_results": {"notes": ["The free electrons' plasma energy is 2.04 eV (2.3 at 34° from a, 1.9 along b and 1.9 at 53° from c). The plasmon is given for light polarised in the direction in which the crystal conducts best. That polarisation's ε₁ first rises through zero at 0.49 eV, but with an ε₂ of 12 that is too damped to count as a plasmon. The lowest zero that is sharp, or has little loss, is the plasmon at 15.56 eV.", "For light polarised in the direction in which the crystal conducts best, the ε₂ of the transitions between bands is already over 1 at 0.3 eV, the lowest energy that is looked at, so no onset is given. A clear window, in which it stays under 1 just above the plasmon, is looked for only where the plasmon lies under 5 eV.", "The absorption of a small sphere of it in water has no strong, clear peak between 0.5 and 5 eV, but rises to 48 μm² per μm³ by 5 eV. The sphere's plasmon needs ε₁ near −3.5 and a small ε₂.", "From 0.3 eV, the lowest energy that is looked at, to 0.68 eV, ε₁ is negative for one polarisation and positive for another, and that is the widest of several such stretches. But to count as hyperbolic it has to be larger in size than ε₂ in both, and no such range is 0.05 eV wide. Within that stretch it comes nearest at 0.60 eV, where ε is −2.5 + 23i at 48° from a and 7.6 + 10i at 29° from c."]}, "run_times": {"this_property": ["r²SCAN+rVV10 single point with independent-particle optics (8 atoms, 250 k-points, 134 bands, k·p interpolation between the k-points): 37 s on 16 vCPUs (AMD EPYC)."]}}